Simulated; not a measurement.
{"formula": "BiIn3S4", "space_group": "Cc", "property": "refractive index and optical absorption", "method": {"name": "r²SCAN+rVV10 by independent particles, moved to HSE06's gap, without excitons, local fields, phonons or spin–orbit coupling", "program": "dft", "known_error": "In our tests on 54 crystals with direct gaps over 1.2 eV, it missed the refractive index measured below the gap by 3% on average, while Abbe numbers were about a quarter too high, and absorption near the edge was often only half the measured."}, "notes": ["If p, d or f levels of Bi form a band edge, spin–orbit coupling mixes them, which can shrink the spread between polarisations.", "The onsets share the error of HSE06's gap. In our tests on 150 semiconductors to which it gave 1 to 4 eV, HSE06 missed the measured gap by 0.3 eV on average, and was up to about 1 eV too narrow in ionic ones.", "The remaining notes are on the crystal's structure and ground state.", "With spin–orbit coupling a gap in r²SCAN+rVV10 is usually too narrow, so it needn't be nearer the real one than the gap without."], "caution": "Some of these results are doubtful; see the notes after them.", "values": {"refractive_index_at_long_wavelengths": 3.09, "electronic_permittivity": 9.55, "refractive_index_at_589_nm": 3.82, "refractive_index_at_589_nm_by_polarisation": {"at 4° from a": 3.43, "nearly perpendicular to the ab plane": 3.9, "along b": 4.09}, "birefringence_at_long_wavelengths": 0.054, "birefringence_at_589_nm": 0.658, "abbe_number": null, "onset_of_direct_absorption_at_1_per_μm_eV": 1.35, "onset_above_band_gap_eV": 0.15, "onset_of_direct_absorption_at_10_per_μm_eV": 2.11, "direct_absorption_at_589_nm_per_μm": 9.9, "efficiency_of_an_ideal_solar_cell_0.5_μm_thick_by_direct_absorption_percent": 28.2}, "structure": {"cell": {"a": 13.401, "b": 7.148, "c": 8.696, "beta": 102.54}, "sites": [["Bi", "4a", 0, 0.0901, 0], ["In", "4a", 0.0297, 0.3911, 0.7802], ["In", "4a", 0.278, 0.0822, 0.6333], ["In", "4a", 0.3022, 0.3843, 0.287], ["S", "4a", 0.1734, 0.3974, 0.6315], ["S", "4a", 0.1995, 0.0974, 0.3321], ["S", "4a", 0.3701, 0.2204, 0.0705], ["S", "4a", 0.453, 0.2276, 0.7365]], "relaxed_in": "r²SCAN+rVV10", "starting_structure": "a calculated one from the Alexandria database"}, "ground_state": {"method": "r²SCAN+rVV10", "program": "dft", "energy_above_hull_meV_per_atom": 118, "magnetic_order": "none"}, "notes_on_the_results": {"notes": ["Every transition is moved up by 0.30 eV, which makes the least direct gap 1.20 eV, as in HSE06. That is also its band gap.", "The transition across r²SCAN+rVV10's least direct gap, at Γ, is allowed: its Kane energy 2|p|²/m is 1.17 eV, as a mean over polarisations.", "Some polarisation reaches 1 per μm at 1.22 eV, and at 1.74 eV all of them do, a spread of 0.52 eV. The first polarisation lies nearly perpendicular to the bc plane and the last at 3° from c, 84° apart.", "Up to 8 eV, the mean ε₂, smoothed, has peaks of 11 at 2.8 eV, 10 at 3.4 eV and 9.4 at 5.0 eV.", "Light of 589 nm lies above the direct gap, so the index there is the real part of a complex one, which we haven't tested and which can change fast with the wavelength. The mean index rises by 0.1387 from 656 to 486 nm, for an Abbe number of 20.3, which doesn't count, since the crystal absorbs at or near those wavelengths.", "Sunlight (AM1.5G) offers 39.9 mA/cm² above the band gap of 1.20 eV, of which a film 500 nm thick on a mirror, with no reflection at its front, absorbs 33.9. With only the radiative loss of a perfect absorber with that gap, a film's efficiency would be 28.2%.", "Spin–orbit coupling, which is left out, narrows the least direct gap by 0.13 eV, and may move the onsets by as much.", "The remaining notes are on the crystal's structure and ground state.", "Spin–orbit coupling narrows the gap in r²SCAN+rVV10 little, if at all. In our tests on such compounds of Pb, Bi or Po, that gap was typically 20 to 30% narrower than HSE06's, which may itself be too wide."]}, "run_times": {"this_property": ["HSE06 single point with band energies (16 atoms, 36 k-points, bands at 4 k-points): 74 s on 16 vCPUs (Intel Xeon).", "r²SCAN+rVV10 single point with independent-particle optics, 2 runs (16 atoms, 90 k-points): 33 s (1 k-point for the optics, 25 empty bands) and 5.2 min (74 empty bands) on 16 vCPUs (AMD EPYC).", "Together these used 1.9 vCPU-hours."]}}